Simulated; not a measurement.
{"material": "perovskite SrHfO₃ with 1 Ga for Hf and 1 F for O in 8 formula units, in the lowest arrangement found, stress-free", "wanted": "its permittivity, soft modes and gap, as a capacitor's dielectric", "series": ["perovskite SrMO₃ with 1 Ga for M and 1 F for O in 8 formula units, in the lowest arrangement found, stress-free: M changes", "perovskite SrHfO₃ with 1 M for Hf and 1 F for O in 8 formula units, in the lowest arrangement found, stress-free: M changes", "perovskite SrHfO₃ with 1 Ga for Hf in 8 formula units, made neutral, in the lowest arrangement found, stress-free: what makes it neutral changes", "perovskite AHfO₃ with 1 Ga for Hf and 1 F for O in 8 formula units, in the lowest arrangement found, stress-free: A changes"], "method": "Plane-wave PAW DFT in VASP 6.6.1 (a patched build, r10), at 0 K and without spin, in a neutral periodic cell, Sr₈Hf₇GaO₂₃F. It has a cutoff of 600 eV, mostly the GW potentials, a correction for Pulay stress, and 8 k-points, moved a quarter of a step off Γ. The learned potential PET-MAD relaxed all 3 distinct arrangements of the added and missing atoms. It then searched for distortions from 40 shaken starts, and PBEsol relaxed its lowest 3 minima and went on from the lowest. Each functional relaxed the atoms and the lattice itself, and went on downhill wherever a vibration at Γ was unstable, alone or with a strain, whose stiffness was taken from the learned potential. So only distortions with this cell's period were tried. Force constants are by central differences: along all 117 directions in PBEsol, and along the soft and polar ones (26 in r²SCAN+rVV10 and 22 in the LDA) in the others, with PBEsol's between the rest. Optical permittivities and Born charges are by perturbation theory, which VASP doesn't have for meta-GGAs. So each permittivity that is labelled r²SCAN+rVV10 has that functional's structure and forces, but PBEsol's optical part and Born charges on that structure. For fields of 1 MV/cm, the atoms are relaxed at fixed strain under the field's forces on their zero-field Born charges, with the symmetry that the field leaves. Gaps are on a finer mesh through Γ. A hybrid's is for the r²SCAN+rVV10 structure, as PBEsol's gap there plus the hybrid's change from it on a coarse mesh. The dielectric-dependent hybrid is PBE0 with its share of exact exchange set to 1 over PBEsol's mean optical permittivity there. In r²SCAN+rVV10 the force on an atom of Ga has a numerical ripple as it crosses the real-space grid. That was measured by sliding the whole crystal rigidly, at one k-point, and taken off the force constants, though some of it remains in the structure and in the values in a field. ", "definitions": "Permittivities are relative and at fixed strain, for one domain with classical ions at 0 K, and have no part from moving walls, hopping defects or carriers. a, b and c are the conventional axes of the ideal perovskite structure, as this cell deforms them. Where it shears them, values along a, b and c are along the three perpendicular directions that lie nearest to them. A mean is a third of the trace. A numerical range is for every force constant being 0.1 eV/Å² stiffer or softer, and a permittivity is given as over a value where a direction that carries a dipole is too flat to resolve. The permittivity between two fields is the change in electric displacement over the change in field, each applied to the relaxed cell. An axis's soft mode is the lowest transverse vibration that gives at least a tenth of the ions' permittivity along it, or else the one that gives most. Where several give about a tenth, a slight change in the forces can change which that is. A negative frequency is an imaginary one. A polar distortion is one that allows a polarisation which the ions on their ideal sites wouldn't, and may be only a dopant's off-centring. Shifts are from the nearest ideal sites, less the anions' mean shift. Their polarisation has no part from the electrons, and includes that of the atoms that move around a dopant or vacancy, which isn't ferroelectricity. Space groups hold within 0.012 Å, and coordinations are Hoppe's effective ones. A cell's framework is the bonds of the cations on Hf's sites, up to 1.3 times each one's mean length. The cell counts as its phase while it keeps most of the ideal framework's bonds, gains few others, and keeps roughly its shape, so it may be tilted, distorted, or rebuilt around a dopant.", "known_errors": ["Against measurements, where the first method is judged by marks that were set beforehand. In these checks alone, a cell with any polar distortion counts as having a 1/ε of 0, since none of the measured crystals is ferroelectric.", "1/ε of zirconates, hafnates, scandates and like perovskites at room temperature, in r²SCAN+rVV10, PBEsol and the LDA: 22 values are off by a mean 10%, 13% and 11%, or with signs −2.5%, −8% and −2.3% (mark 20%). That passes.", "1/ε between undoped oxides or their axes, in r²SCAN+rVV10, PBEsol and the LDA: 20 changes are off by 23%, 24% and 26% of their mean size (mark 50%); the sign is right in 20, 20 and 20 of 20 (mark 80%). That passes. Scored again afterwards, with each polar cell's own permittivity: 20 changes are off by 24%, 26% and 26% of their mean size; the sign is right in 20, 19 and 20 of 20.", "1/ε with doping or alloying, in rutile, perovskites and MgO, where Al in rutile has only a sign, in r²SCAN+rVV10, PBEsol and the LDA: 7 changes are off by 132%, 122% and 136% of their mean size (mark 50%); the sign is right in 8, 5 and 7 of 10 (mark 80%). That misses. Scored again afterwards, with each polar cell's own permittivity: 7 changes are off by 62%, 72% and 63% of their mean size; the sign is right in 8, 6 and 7 of 10.", "The permittivity in a field has no check against measurements for such oxides.", "Undoped oxides' soft modes at room temperature, in r²SCAN+rVV10, PBEsol and the LDA: 11 values are off by a mean 17%, 27% and 15%, or with signs −14%, −27% and −9% (mark 15%). That misses.", "Undoped oxides' lattice constants at room temperature, in r²SCAN+rVV10, PBEsol and the LDA: 12 values are off by a mean 0.2%, 0.3% and 1.2%, or with signs −0.2%, −0.3% and −1.2% (mark 0.5%). That passes.", "Undoped oxides' optical permittivity, which for the first method is PBEsol's on its structure, in r²SCAN+rVV10, PBEsol and the LDA: 7 values are off by a mean 15%, 16% and 15%, or with signs 15%, 16% and 15% (mark 10%). That misses.", "Undoped oxides' gaps, mostly optical ones, in HSE06, the dielectric-dependent hybrid, r²SCAN+rVV10, PBEsol and the LDA: 18 values are off by a mean 8%, 6%, 29%, 42% and 40%, or with signs −2.6%, 3.0%, −29%, −42% and −40% (mark 10%); 11 changes are off by 38%, 20%, 38%, 48% and 43% of their mean size (mark 50%); the sign is right in 10, 11, 10, 9 and 10 of 11 (mark 80%). That passes.", "A ferroelectric cell's permittivity is that of one frozen domain. So a dopant or strain that makes it more polar can lower it here, and yet raise it at room temperature, by bringing the Curie point nearer. No such permittivity has a check against measurements.", "A finer k-mesh moved a soft mode's force constant by up to 0.1 eV/Å² in rutile, anatase and SrTiO₃, which is about 3% of a permittivity of 100, and 30% of one of 1,000. Equivalent axes can differ by as much. Four cases were repeated whole on finer meshes, which moved their gaps by under 1%.", "In the first 63 repeats in Quantum ESPRESSO, with other potentials, PBEsol's 1/ε differed by a median 3%. Soft crystals differed more: KTaO₃'s permittivity was about 330 here and 2,500 there, and BaO's 109 and 75.", "A doped cell is one arrangement, and not an average over them. So the arrangement, and the cell's shape, can decide the sign of a change, and of a trend with the share.", "The learned potential slightly favours polar forms. Of the first 135 cells that were searched again from another seed, two ended lower, by 1 and 4 meV per formula unit. "], "static_permittivity_along_a_b_c": {"r²SCAN+rVV10": [25.1, 27.7, 25.2], "PBEsol": [26.5, 30.6, 26.6], "LDA": [24.7, 28.5, 24.9]}, "mean_static_permittivity": {"r²SCAN+rVV10": 26.0, "PBEsol": 27.9, "LDA": 26.0}, "principal_static_permittivities": {"r²SCAN+rVV10": [22.5, 24.7, 30.8], "PBEsol": [24.0, 26.6, 33.1], "LDA": [22.6, 24.6, 30.8]}, "optical_permittivity_along_a_b_c": {"PBEsol on the r²SCAN+rVV10 structure": [4.37, 4.28, 4.36], "PBEsol": [4.37, 4.28, 4.36], "LDA": [4.39, 4.3, 4.38]}, "along b (the most polarisable axis in PBEsol)": {"static_permittivity's_numerical_range": {"r²SCAN+rVV10": [26.9, 28.5], "PBEsol": [29.6, 31.7], "LDA": [27.6, 29.4]}, "permittivity_between_fields_of_±1_MV_per_cm": {"r²SCAN+rVV10": 27.6, "PBEsol": 30.5, "LDA": 28.4}, "polarisation_gained_in_each_field_uC_per_cm2": {"r²SCAN+rVV10": [2.35, 2.36], "PBEsol": [2.61, 2.62], "LDA": [2.43, 2.43]}, "energy_stored_in_each_field_J_per_cm3": {"r²SCAN+rVV10": [1.17, 1.18], "PBEsol": [1.3, 1.31], "LDA": [1.21, 1.21]}}, "soft_mode_along_a_b_c_per_cm": {"r²SCAN+rVV10": [205, 193, 250], "PBEsol": [243, 184, 240], "LDA": [203, 189, 200]}, "its_share_of_the_ions'_permittivity": {"r²SCAN+rVV10": [0.09, 0.16, 0.1], "PBEsol": [0.15, 0.18, 0.1], "LDA": [0.13, 0.16, 0.11]}, "the_cell's_lowest_and_highest_optical_vibration_per_cm": {"PBEsol": [68, 816]}, "gap_eV": {"r²SCAN+rVV10": 4.72, "PBEsol": 4.18, "LDA": 4.19, "HSE06": 5.81, "dielectric-dependent hybrid": 6.4}, "dielectric-dependent_hybrid's_share_of_exact_exchange": 0.231, "space_group": {"r²SCAN+rVV10": "P1, with a polar distortion", "PBEsol": "P1, with a polar distortion", "LDA": "P1, with a polar distortion"}, "a_b_c_A": {"r²SCAN+rVV10": [4.051, 4.072, 4.05], "PBEsol": [4.048, 4.07, 4.047], "LDA": [4.013, 4.032, 4.012]}, "angles_deg": {"r²SCAN+rVV10": [90.0, 90.1, 90.1], "PBEsol": [90.1, 90.3, 90.1], "LDA": [90.1, 90.3, 90.1]}, "volume_per_formula_unit_A3": {"r²SCAN+rVV10": 66.79, "PBEsol": 66.68, "LDA": 64.92}, "mean_polar_shift_of_Hf_along_a_b_c_A": {"r²SCAN+rVV10": [0.004, 0.021, 0.001], "PBEsol": [0.005, 0.021, 0.001], "LDA": [0.005, 0.021, 0.001]}, "polarisation_of_the_ions'_shifts_by_formal_charges_uC_per_cm2": {"r²SCAN+rVV10": 1.2, "PBEsol": 1.2, "LDA": 1.3}, "mean_angle_at_the_anions_that_join_octahedra_deg": {"r²SCAN+rVV10": 158.5, "PBEsol": 157.2, "LDA": 156.5}, "what_explains_them_in_r²SCAN+rVV10": {"by_element": {"Sr": {"mean_bond_A": 2.692, "shortest_bond_A": 2.498, "coordination": 8.4, "largest_shift_A": 0.18, "mean_PBEsol_born_charge_along_a_b_c_e": [2.52, 2.51, 2.51]}, "Hf": {"mean_bond_A": 2.071, "shortest_bond_A": 1.964, "coordination": 6.0, "largest_shift_A": 0.12, "mean_PBEsol_born_charge_along_a_b_c_e": [5.62, 5.52, 5.63]}, "Ga": {"mean_bond_A": 1.997, "shortest_bond_A": 1.92, "coordination": 5.7, "largest_shift_A": 0.13, "mean_PBEsol_born_charge_along_a_b_c_e": [3.9, 3.23, 3.86]}, "O": {"largest_shift_A": 0.45, "mean_PBEsol_born_charge_along_a_b_c_e": [-2.7, -2.59, -2.7]}, "F": {"largest_shift_A": 0.36, "mean_PBEsol_born_charge_along_a_b_c_e": [-1.25, -2.32, -1.32]}}, "framework's_bonds": {"ideal": 48, "lost": 0, "new": 0}, "valence_edge": {"over_the_mean_potential_at_the_oxygen_cores_eV": 121.74, "elements'_shares": {"O": 0.94}}, "conduction_edge": {"over_the_mean_potential_at_the_oxygen_cores_eV": 126.47, "elements'_shares": {"Hf": 0.83, "Sr": 0.1, "O": 0.06}}}, "changes": {"from": "perovskite SrHfO₃, stress-free", "1000 over the mean static permittivity": {"r²SCAN+rVV10": 2.1, "PBEsol": 2.5, "LDA": 2.4, "methods_agree_on_the_sign": "yes"}, "the permittivity between fields of ±1 MV/cm along the most polarisable axis": {"r²SCAN+rVV10": -0.5, "PBEsol": -0.9, "LDA": -0.8, "methods_agree_on_the_sign": "too close to tell"}, "the gap, in eV": {"r²SCAN+rVV10": -0.06, "PBEsol": 0.0, "LDA": 0.05, "HSE06": -0.05, "dielectric-dependent hybrid": 0.01, "methods_agree_on_the_sign": "no"}}, "r²SCAN+rVV10_structure": {"cell_A": [[8.102, -0.007, -0.006], [-0.007, 8.143, -0.002], [-0.006, -0.002, 8.1]], "fractional_positions": {"Sr": "0.0171 0.9931 0.9887; 0.0098 0.9954 0.4872; 0.9864 0.5049 0.0050; 0.9977 0.5078 0.5141; 0.5030 0.9931 0.9827; 0.5127 0.9945 0.4932; 0.4912 0.5067 0.0152; 0.4873 0.5104 0.5094", "Hf": "0.2495 0.2495 0.2500; 0.2523 0.2645 0.7524; 0.2498 0.7510 0.2499; 0.7495 0.2502 0.2495; 0.7493 0.2490 0.7499; 0.7503 0.7509 0.2493; 0.7506 0.7508 0.7499", "Ga": "0.2527 0.7343 0.7526", "O": "0.2828 0.2115 0.9982; 0.9994 0.2086 0.2151; 0.2832 0.0002 0.2856; 0.2123 0.2761 0.5022; 0.0016 0.2752 0.7859; 0.2689 0.7823 0.9934; 0.9998 0.7927 0.2291; 0.2152 0.5000 0.2157; 0.2307 0.7245 0.5065; 0.0071 0.7256 0.7690; 0.2862 0.5022 0.7770; 0.7154 0.2930 0.9994; 0.4988 0.2933 0.2842; 0.7032 0.0000 0.2186; 0.7825 0.2076 0.5001; 0.4974 0.2113 0.7164; 0.7732 0.9997 0.7955; 0.7302 0.7079 0.9998; 0.4998 0.7090 0.2703; 0.7953 0.5009 0.2813; 0.7701 0.7913 0.4995; 0.4941 0.7809 0.7300; 0.7295 0.4995 0.7052", "F": "0.2143 0.0005 0.7232"}}, "run_times": ["a search with the learned potential PET-MAD (40 atoms): 166 s on 16 vCPUs (Intel Xeon).", "PBEsol relaxation in VASP, 4 runs (40 atoms): 339 to 615 s each on 32 vCPUs (AMD EPYC).", "PBEsol forces on displaced atoms in VASP, 13 runs (40 atoms): 1,558 to 2,893 s each on 32 vCPUs (AMD EPYC, Intel Xeon).", "r²SCAN+rVV10 relaxation in VASP (40 atoms): 1,238 s on 32 vCPUs (AMD EPYC).", "PBEsol permittivity and Born charges by perturbation theory in VASP, 2 runs (40 atoms): 1,239 to 1,295 s each on 32 vCPUs (AMD EPYC).", "r²SCAN+rVV10 forces on displaced atoms in VASP, 12 runs (40 atoms): 760 to 1,458 s each on 32 vCPUs (AMD EPYC, Intel Xeon).", "r²SCAN+rVV10 forces on a crystal that slides across the grid in VASP, 2 runs (40 atoms): 1,272 to 1,892 s each on 16 vCPUs (Intel Xeon).", "r²SCAN+rVV10 relaxation under constant forces in VASP, 2 runs (40 atoms): 1,038 to 1,271 s each on 32 vCPUs (AMD EPYC, Intel Xeon).", "r²SCAN+rVV10 levels on a fine mesh in VASP (40 atoms): 962 s on 32 vCPUs (AMD EPYC).", "PBEsol relaxation under constant forces in VASP, 2 runs (40 atoms): 294 to 475 s each on 32 vCPUs (Intel Xeon).", "PBEsol levels on a fine mesh in VASP, 2 runs (40 atoms): 526 to 576 s each on 32 vCPUs (AMD EPYC).", "LDA relaxation in VASP (40 atoms): 531 s on 32 vCPUs (AMD EPYC).", "LDA forces on displaced atoms in VASP, 5 runs (40 atoms): 153 to 1,995 s each on 32 vCPUs (AMD EPYC, Intel Xeon).", "LDA permittivity and Born charges by perturbation theory in VASP (40 atoms): 1,728 s on 32 vCPUs (Intel Xeon).", "LDA relaxation under constant forces in VASP, 2 runs (40 atoms): 228 to 314 s each on 32 vCPUs (AMD EPYC).", "LDA levels on a fine mesh in VASP (40 atoms): 633 s on 32 vCPUs (AMD EPYC).", "HSE06 single point in VASP (40 atoms): 1,040 s on 32 vCPUs (Intel Xeon).", "dielectric-dependent hybrid single point in VASP (40 atoms): 967 s on 32 vCPUs (AMD EPYC)."]}